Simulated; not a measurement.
{"formula": "Gd3AlO6", "space_group": "Cmc2_1", "property": "altermagnetism and spin splitting", "method": {"name": "r²SCAN", "program": "dft", "known_error": "Its classing of a given order agreed with a second analysis for all 137 antiferromagnets in our tests, and r²SCAN overstated the largest splitting by 40% in the one metal that we set against photoemission (Yang et al., arXiv:2405.12575)."}, "notes": ["These values belong to the calculated collinear order, which may well not be the real one, and another order would have others.", "A mean splitting is over a k-mesh with points where symmetry allows no splitting, which in our tests made it typically 5% too low, and can hide most of a small one.", "The search can miss an order that alternates from cell to cell, which would be no altermagnet. In our tests on 166 altermagnets that such a search had put below all other sorts of order, a missed one cut that lead by over 25% in a quarter of them, and lay below the altermagnet in two.", "The remaining notes are on the crystal's structure and ground state.", "The gap in r²SCAN is typically 20 to 30% too narrow, by our tests.", "r²SCAN can choose the wrong magnetic order, or give one to a crystal that really has none."], "caution": "The crystal's structure or ground state is in some doubt; see the notes after the results.", "structure": {"cell": {"a": 8.952, "b": 11.218, "c": 5.43}, "sites": [["Gd", "4a", 0, 0.1042, 0], ["Gd", "8b", 0.1923, 0.3938, 0.0431], ["Al", "4a", 0, 0.3062, 0.58], ["O", "4a", 0, 0.2861, 0.2573], ["O", "4a", 0, 0.454, 0.7], ["O", "8b", 0.1518, 0.2394, 0.7399], ["O", "8b", 0.16, 0.0142, 0.2737]], "relaxed_in": "r²SCAN", "starting_structure": "a calculated one from the Open Quantum Materials Database"}, "values": {"is_altermagnet": true, "largest_spin_moment_within_a_sphere_μB": 6.86, "wave_type": "d", "mean_splitting_in_the_top_1_eV_of_filled_states_eV": 0.016, "mean_splitting_in_the_bottom_1_eV_of_empty_states_eV": 0.004, "largest_splitting_in_those_filled_states_eV": 0.099, "is_clearly_below_other_sorts_of_order": false, "best_other_order_less_best_altermagnet_meV_per_magnetic_atom": 0.0}, "ground_state": {"method": "r²SCAN", "program": "dft", "energy_above_hull_meV_per_atom": 12, "magnetic_order": "antiferromagnetic", "kind_of_order_is_decided_in_this_method": false}, "notes_on_the_results": {"notes": ["In the calculated order, spins are parallel out to 3.44 Å, and opposed in all of the Gd1–Gd1 pairs at 3.58 Å and in all of the Gd2–Gd2 pairs at 3.61 Å. An element's sites are numbered as they come in the structure. The real crystal's pattern can be another.", "It is an altermagnet, of d-wave type. No translation or inversion takes one spin's atoms to the other's, but a twofold screw rotation does. So the two spins' bands are split, with a sign that changes across two surfaces through Γ. Of the orders that were searched, the best that isn't an altermagnet lies within 0.5 meV per Gd of it, which is too close to rank.", "The splittings leave out spin–orbit coupling, and are between each band and the same band of the other spin at its k-point. The largest splitting found in the top 1 eV of the filled states is 0.099 eV, between −0.73 and −0.64 eV from the valence top, at a point near k = (0, 0.67, 0.25). Bands are paired in order of energy, which understates a splitting where they cross. Here k is in the reciprocal axes of the conventional cell.", "The remaining notes are on the crystal's structure and ground state.", "The magnetic order is undecided, since the lowest states are too close to rank with confidence.", "The gap depends on the order: in r²SCAN and on the same k-points, another state, with a net moment of 7.0 μB per formula unit, has a gap that is 0.08 eV narrower."]}}